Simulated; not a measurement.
{"material": "amorphous La₀.₇Zn₀.₃O₁.₁₆N₀.₁₃ on GaN", "family": "amorphous insulators on GaN and silicon carbide", "design": {"channel": "GaN", "host": "La", "guest": "Zn", "share": 0.3, "nitrogen": 0.1}, "what": "one cell of amorphous La₀.₇Zn₀.₃O₁.₁₆N₀.₁₃", "formula": "La30Zn13N6O49", "method": "Quenched from the melt with the learned potential PET-MAD, which also gave the vibrations, and relaxed with its cell in r²SCAN (our DFT code). The gap with vibrations is from one snapshot, so its difference from the gap at rest is noisy. A gap is at Γ. It passes over one filled level for every 20 anions, and up to as many empty ones that are spread over fewer than ten atoms. The optical permittivity is from r²SCAN in VASP.", "check_against_measurements": {"summary": "Barriers for holes were compared with 18 photoemission values from three groups, mostly of simple oxides on GaN. A change of insulator within one group's values was 0.63 eV off, against 1.03 eV for predicting no change, but among the metal oxides alone it was hardly better than predicting no change. Barriers for electrons failed the same check (1.6 eV off, no better than no change), and oxynitrides, the interface's own dipole and the other properties are unchecked.", "properties": {"barrier for holes": {"bar": "missed, with an error in a change of 0.63 eV, where 0.5 was allowed and predicting no change gives 1.03", "least_change_taken_as_resolved": "0.65 eV"}}, "failed": {"barrier for electrons": "an error in a change of 1.63 eV, against a bar of 0.50 and 1.60 for predicting no change"}}, "known_limit": "Against 12 measured cases on GaN and SiC, ten of this method's conduction edges were within about 0.8 eV, as often high as low. MgO's was about 3 eV too low, and that of an oxide of Al and Ti 1.5 eV too high. So a change in the barrier for electrons between insulators was no better than predicting none.", "caveats": ["By our own rule, a cell is partly crystallised if its cations' strongest Bragg peak is over half a perfect crystal's. Glassy ones have 0.15 to 0.4 of it, and some lie between.", "The hybrid's gaps of these glasses can miss those of real films by about 2 eV either way. Silica's is 9.9 eV against a measured 8.9 (Afanas'ev and Stesmans, 2000), and MgO's barriers on GaN are 2.3 eV for holes and 0.1 for electrons, against a measured 1.2 and 2.8 (Supardan and colleagues, 2019)."], "quench_ps": 14.4, "partly_crystallised": false, "density_g_cm3": 5.879, "optical_permittivity_zz": 4.411, "gap_ev": {"r2scan": 2.551, "hse06": 3.417, "dielectric_dependent_pbe0": 3.96, "dielectric_dependent_pbe0_with_vibrations": 3.672}, "cations": {"La": {"anions_around": 6.0, "median_bond_angstrom": 2.429}, "Zn": {"anions_around": 3.538, "median_bond_angstrom": 1.965}}, "largest_force_left_ev_angstrom": 0.04, "structure_from_learned_potential": {"lattice_angstrom": [[11.832, 0.0, 0.0], [0.0, 11.832, 0.0], [0.0, 0.0, 11.832]], "sites_fractional": [["O", 0.8368, 0.7655, 0.0703], ["La", 0.4274, 0.5721, 0.4108], ["La", 0.089, 0.0524, 0.9979], ["N", 0.7386, 0.2312, 0.8834], ["La", 0.1462, 0.3197, 0.8801], ["La", 0.3975, 0.893, 0.9868], ["O", 0.9326, 0.188, 0.6261], ["O", 0.5679, 0.6148, 0.5353], ["La", 0.2082, 0.359, 0.4174], ["O", 0.6315, 0.0434, 0.6072], ["O", 0.9179, 0.2828, 0.2303], ["O", 0.9948, 0.2692, 0.9893], ["O", 0.724, 0.0368, 0.1146], ["N", 0.917, 0.7013, 0.8038], ["Zn", 0.7951, 0.6471, 0.6749], ["La", 0.5703, 0.1281, 0.7886], ["O", 0.2552, 0.0061, 0.4894], ["O", 0.3864, 0.3932, 0.4979], ["O", 0.8452, 0.4819, 0.9922], ["La", 0.7384, 0.8243, 0.9053], ["Zn", 0.8873, 0.5352, 0.8335], ["La", 0.7352, 0.6207, 0.1521], ["O", 0.4884, 0.0747, 0.9724], ["O", 0.0167, 0.4393, 0.7778], ["O", 0.5811, 0.4482, 0.3241], ["Zn", 0.7139, 0.1702, 0.0292], ["O", 0.3842, 0.9536, 0.2324], ["O", 0.5678, 0.3204, 0.7101], ["O", 0.4926, 0.5516, 0.7931], ["La", 0.6709, 0.7593, 0.4475], ["N", 0.1652, 0.1822, 0.3045], ["La", 0.0237, 0.7556, 0.9768], ["O", 0.0561, 0.9447, 0.1609], ["La", 0.9955, 0.4314, 0.1247], ["N", 0.5723, 0.7176, 0.2717], ["O", 0.1263, 0.821, 0.6777], ["O", 0.0366, 0.6316, 0.1694], ["La", 0.125, 0.1007, 0.6183], ["La", 0.135, 0.5916, 0.7017], ["O", 0.8164, 0.6294, 0.5096], ["Zn", 0.2428, 0.2119, 0.1713], ["La", 0.9594, 0.6394, 0.3785], ["La", 0.1915, 0.9719, 0.2996], ["O", 0.064, 0.4936, 0.4836], ["La", 0.6458, 0.439, 0.5718], ["Zn", 0.5109, 0.6951, 0.1167], ["O", 0.7147, 0.9905, 0.8152], ["La", 0.2259, 0.6269, 0.1865], ["O", 0.4387, 0.3567, 0.9434], ["O", 0.9327, 0.9427, 0.9288], ["La", 0.7427, 0.3369, 0.2939], ["Zn", 0.731, 0.9208, 0.6609], ["O", 0.3818, 0.845, 0.7978], ["N", 0.769, 0.4833, 0.7197], ["O", 0.4699, 0.852, 0.4883], ["O", 0.5772, 0.543, 0.0557], ["La", 0.5455, 0.0818, 0.1968], ["La", 0.8826, 0.0938, 0.8012], ["O", 0.1886, 0.8917, 0.9575], ["La", 0.2489, 0.8069, 0.5185], ["O", 0.4038, 0.2208, 0.173], ["O", 0.356, 0.6988, 0.0625], ["Zn", 0.4465, 0.8208, 0.3104], ["O", 0.1841, 0.4568, 0.0393], ["La", 0.6287, 0.4328, 0.8748], ["O", 0.7815, 0.3169, 0.4891], ["La", 0.3444, 0.5458, 0.9256], ["La", 0.4846, 0.7141, 0.6917], ["Zn", 0.9425, 0.8993, 0.4593], ["La", 0.3726, 0.3354, 0.6777], ["La", 0.7847, 0.1147, 0.4977], ["La", 0.4606, 0.0503, 0.5049], ["O", 0.3074, 0.4739, 0.2762], ["O", 0.0906, 0.1232, 0.8057], ["O", 0.0768, 0.8202, 0.4108], ["Zn", 0.8548, 0.325, 0.9383], ["La", 0.8634, 0.9292, 0.1928], ["O", 0.1824, 0.6672, 0.8701], ["O", 0.6164, 0.1173, 0.3757], ["La", 0.9372, 0.3814, 0.6049], ["O", 0.9216, 0.0473, 0.3628], ["N", 0.8894, 0.9423, 0.6109], ["O", 0.2522, 0.456, 0.7787], ["O", 0.2379, 0.1836, 0.011], ["La", 0.4783, 0.3994, 0.1644], ["Zn", 0.9595, 0.8235, 0.7015], ["O", 0.3117, 0.6404, 0.5948], ["O", 0.6345, 0.2685, 0.141], ["O", 0.8465, 0.5103, 0.2611], ["Zn", 0.221, 0.8241, 0.8102], ["O", 0.3026, 0.7294, 0.3381], ["O", 0.571, 0.7981, 0.9989], ["Zn", 0.4009, 0.2087, 0.994], ["Zn", 0.0059, 0.171, 0.2961], ["O", 0.1777, 0.2802, 0.5958], ["O", 0.8365, 0.8058, 0.3449], ["O", 0.678, 0.771, 0.6936], ["O", 0.4028, 0.1378, 0.6713]]}, "structure_after_r2scan": {"lattice_angstrom": [[12.001, 0.193, 0.318], [0.193, 11.093, -0.327], [0.318, -0.327, 12.507]], "sites_fractional": [["O", 0.8417, 0.7759, 0.0965], ["La", 0.4644, 0.5418, 0.3724], ["La", 0.0576, 0.078, 0.0318], ["N", 0.7156, 0.257, 0.9081], ["La", 0.1402, 0.2918, 0.8423], ["La", 0.3755, 0.9232, 0.981], ["O", 0.8914, 0.1892, 0.6446], ["O", 0.5578, 0.5906, 0.5256], ["La", 0.2004, 0.3644, 0.4097], ["O", 0.6249, 0.0296, 0.5913], ["O", 0.9251, 0.2081, 0.1904], ["O", 0.9748, 0.2606, 0.9569], ["O", 0.7359, 0.0158, 0.092], ["N", 0.9087, 0.7207, 0.8192], ["Zn", 0.7875, 0.6726, 0.7211], ["La", 0.561, 0.1402, 0.7623], ["O", 0.237, 0.9898, 0.4933], ["O", 0.382, 0.3784, 0.4649], ["O", 0.8693, 0.5079, 0.0025], ["La", 0.742, 0.867, 0.9574], ["Zn", 0.8941, 0.5406, 0.8444], ["La", 0.735, 0.6106, 0.164], ["O", 0.4263, 0.0855, 0.8843], ["O", 0.0172, 0.4325, 0.7709], ["O", 0.6166, 0.4559, 0.2676], ["Zn", 0.7111, 0.164, 0.0286], ["O", 0.4011, 0.9839, 0.3113], ["O", 0.5821, 0.3346, 0.7002], ["O", 0.4806, 0.5607, 0.7787], ["La", 0.6808, 0.7536, 0.4582], ["N", 0.1771, 0.1805, 0.2911], ["La", 0.0254, 0.7574, 0.9886], ["O", 0.0547, 0.9388, 0.1712], ["La", 0.0138, 0.416, 0.1219], ["N", 0.5829, 0.7339, 0.276], ["O", 0.1295, 0.8289, 0.6809], ["O", 0.1049, 0.4826, 0.2822], ["La", 0.0776, 0.0711, 0.5979], ["La", 0.1329, 0.588, 0.7049], ["O", 0.8027, 0.5942, 0.4904], ["Zn", 0.2631, 0.2118, 0.1676], ["La", 0.9641, 0.6066, 0.3839], ["La", 0.193, 0.9665, 0.3097], ["O", 0.0667, 0.5239, 0.5214], ["La", 0.6869, 0.4551, 0.5784], ["Zn", 0.5102, 0.7228, 0.1278], ["O", 0.7129, 0.9941, 0.813], ["La", 0.2334, 0.6205, 0.2039], ["O", 0.432, 0.3815, 0.9481], ["O", 0.9229, 0.9704, 0.9459], ["La", 0.7588, 0.3031, 0.2815], ["Zn", 0.7376, 0.9219, 0.6681], ["O", 0.3691, 0.8017, 0.8294], ["N", 0.7741, 0.5009, 0.7391], ["O", 0.4452, 0.8421, 0.5144], ["O", 0.593, 0.5691, 0.0455], ["La", 0.5601, 0.038, 0.198], ["La", 0.8765, 0.1157, 0.8178], ["O", 0.1761, 0.9207, 0.957], ["La", 0.2392, 0.7743, 0.5142], ["O", 0.411, 0.1671, 0.1159], ["O", 0.3578, 0.711, 0.0753], ["Zn", 0.4535, 0.8216, 0.3429], ["O", 0.1073, 0.5863, 0.0713], ["La", 0.6223, 0.4543, 0.8634], ["O", 0.7941, 0.307, 0.4663], ["La", 0.3365, 0.5845, 0.9124], ["La", 0.4742, 0.7274, 0.6748], ["Zn", 0.9532, 0.8743, 0.4607], ["La", 0.3991, 0.3962, 0.6505], ["La", 0.788, 0.1013, 0.5002], ["La", 0.4271, 0.0521, 0.5069], ["O", 0.3524, 0.4576, 0.2314], ["O", 0.0794, 0.1133, 0.7782], ["O", 0.0874, 0.788, 0.3969], ["Zn", 0.834, 0.3503, 0.9573], ["La", 0.8608, 0.9452, 0.2244], ["O", 0.1684, 0.6782, 0.8667], ["O", 0.7095, 0.0757, 0.3287], ["La", 0.9453, 0.3775, 0.6029], ["O", 0.9728, 0.0451, 0.3992], ["N", 0.8959, 0.9274, 0.607], ["O", 0.2545, 0.4426, 0.7793], ["O", 0.2059, 0.2411, 0.0202], ["La", 0.5036, 0.3797, 0.1223], ["Zn", 0.9616, 0.8263, 0.711], ["O", 0.311, 0.618, 0.6118], ["O", 0.6321, 0.2302, 0.1588], ["O", 0.8685, 0.4847, 0.2417], ["Zn", 0.2058, 0.8431, 0.814], ["O", 0.3261, 0.7098, 0.3462], ["O", 0.5499, 0.8762, 0.0534], ["Zn", 0.3701, 0.224, 0.9684], ["Zn", 0.0196, 0.1662, 0.2983], ["O", 0.1094, 0.268, 0.5524], ["O", 0.8446, 0.8012, 0.3606], ["O", 0.6712, 0.7653, 0.66], ["O", 0.4027, 0.1783, 0.6515]]}, "run_times": ["r²SCAN and HSE06 on the channel's crystal in our DFT code (4 atoms): 11 s on 16 vCPUs (Intel Xeon).", "melt, quench and vibrations of the glass with PET-MAD, 6 runs (98 atoms): 1,803 to 2,011 s each on 4 vCPUs (AMD EPYC).", "r²SCAN relaxation of the glass in our DFT code, 6 runs (98 atoms): 229 to 930 s each on 16 vCPUs (AMD EPYC, Intel Xeon).", "levels of the glass in our DFT code, once with HSE06 and twice with dielectric-dependent PBE0, 6 runs (98 atoms): 443 to 724 s each on 16 vCPUs (AMD EPYC, Intel Xeon).", "melt and quench of the insulator on the channel with PET-MAD, 10 runs (284 atoms): 761 to 2,189 s each on 16 vCPUs (AMD EPYC, Intel Xeon).", "r²SCAN relaxation of the stack in our DFT code, 10 runs (374 atoms): 537 to 1,206 s each on 16 vCPUs (AMD EPYC, Intel Xeon)."]}